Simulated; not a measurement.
{"formula": "CuMg30ZnO32", "space_group": "P4/mmm", "property": "effective masses", "method": {"name": "r²SCAN without spin–orbit coupling or phonons, as the bare bands' conductivity masses, averaged over each edge's carriers at 300 K", "program": "The DFT code and BoltzTraP2 26.3.1"}, "notes": ["A carrier's mass is the harmonic mean over directions.", "The distance to the next band is the least at one k-point, among the states within 0.1 eV of the edge.", "A density-of-states mass is that of one band with both spins which would hold as many carriers.", "The moments are held in their order, which a real crystal may have lost at 300 K. Another order, even of nearly the same energy, can halve or double a heavy mass.", "Values are capped at 50 mₑ. A heavier mass is only rough, and the interpolation's noise can make it far too light.", "The calculated cell is nearly 32 copies of a smaller one. That folds the bands, so the next band can be the same one, brought from another wavevector.", "The remaining notes are on the crystal's structure and ground state.", "r²SCAN can choose the wrong magnetic order, or give one to a crystal that really has none."], "caution": "Some of these results are doubtful; see the notes after them.", "structure": {"cell": {"a": 8.393, "c": 8.46}, "sites": [["Cu", "1a", 0, 0, 0], ["Mg", "1b", 0, 0, 0.5], ["Mg", "1d", 0.5, 0.5, 0.5], ["Mg", "2e", 0, 0.5, 0.5], ["Mg", "2f", 0, 0.5, 0], ["Mg", "4j", 0.2495, 0.2495, 0], ["Mg", "4k", 0.25, 0.25, 0.5], ["Mg", "8s", 0.2479, 0, 0.251], ["Mg", "8t", 0.2497, 0.5, 0.25], ["Zn", "1c", 0.5, 0.5, 0], ["O", "2g", 0, 0, 0.2626], ["O", "2h", 0.5, 0.5, 0.2524], ["O", "4i", 0, 0.5, 0.2485], ["O", "4l", 0.2469, 0, 0], ["O", "4m", 0.2523, 0, 0.5], ["O", "4n", 0.2465, 0.5, 0], ["O", "4o", 0.2501, 0.5, 0.5], ["O", "8r", 0.2501, 0.2501, 0.2492]], "relaxed_in": "r²SCAN", "starting_structure": "a calculated one from the Materials Project"}, "values": {"electron_mass_mₑ": "over 50", "electron_masses_by_direction_mₑ": {"in the ab plane": 40, "along c": "over 50"}, "electron_density_of_states_mass_mₑ": 11, "effective_density_of_conduction_states_at_300_K_per_cm3": 9e+20, "distance_to_the_next_conduction_band_of_its_spin_eV": 3.04, "distance_to_the_conduction_bottom_of_the_other_spin_eV": 3.05, "hole_mass_mₑ": 45, "hole_masses_by_direction_mₑ": {"in the ab plane": "over 50", "along c": 21}, "hole_density_of_states_mass_mₑ": 7.7, "effective_density_of_valence_states_at_300_K_per_cm3": 5.3e+20, "distance_to_the_next_valence_band_of_its_spin_eV": 1.43, "distance_to_the_valence_top_of_the_other_spin_eV": 0.54}, "ground_state": {"method": "r²SCAN", "program": "dft", "energy_above_hull_meV_per_atom": 12, "magnetic_order": "ferromagnetic", "kind_of_order_is_decided_in_this_method": false}, "notes_on_the_results": {"notes": ["Electrons: 39.8 mₑ in the ab plane and 18000 along c, with a harmonic mean of 60. Their density-of-states mass, that of one band with both spins which would hold as many carriers as all their valleys do, is 10.8 mₑ. At the edge's own wavevector, the next band of its spin lies 4.09 eV higher. Among the states within 0.1 eV of the edge, that vertical distance falls to about 3.04 eV. The other spin's edge lies about 3.05 eV higher.", "Holes: 100 mₑ in the ab plane and 21.3 along c, with a harmonic mean of 45.0. Their density-of-states mass, that of one band with both spins which would hold as many carriers as all their valleys do, is 7.68 mₑ. At the edge's own wavevector, the next band of its spin lies 1.50 eV lower. Among the states within 0.1 eV of the edge, that vertical distance falls to about 1.43 eV. The other spin's edge lies about 0.54 eV lower.", "The gap of these bands, 0.71 eV, is well under HSE06's, 3.38, but HSE06 can overstate the gaps of such compounds, so either may be the nearer.", "The remaining notes are on the crystal's structure and ground state.", "The magnetic order is undecided, since the lowest states are too close to rank with confidence. The spins lie 8.4 Å or more apart and hardly couple, so they would be paramagnetic at all but the lowest temperatures.", "Without a U, the gap in r²SCAN of a compound with moments on an open d shell can be several times too narrow."], "on_the_method": {"known_error": "We have no test on magnets or on bands as narrow as its electrons' and holes', whose masses depend strongly on the functional, and whose real carriers often hop as small polarons."}}, "run_times": {"this_property": ["r²SCAN single point with band energies, 6 runs (64 atoms, 96 k-points, spin-polarised): from 39 s (bands at 37 k-points) to 8.1 min (bands at 160 k-points) on 16 vCPUs, summing to 27 min.", "BoltzTraP2, band interpolation and Boltzmann transport (64 atoms, 2 bands, 23 irreducible k-points): 2 s on 4 vCPUs (Intel Xeon).", "Together these used 7.1 vCPU-hours."]}}